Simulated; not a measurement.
{"property": "XPS core-level shifts at a defect", "host": "bixbyite In₂O₃", "formula": "In2O3", "space_group": "Ia-3", "defect": "Mg on a site of In next to Zn on a site of In", "symbol": "Mg_In–Zn_In(0)", "charge": 0, "series": ["Core-level shifts of Zn in bixbyite In₂O₃", "Core-level shifts of Mg in bixbyite In₂O₃", "Core-level shifts of the host's atoms around a guest on a site of In next to Zn on a site of In in bixbyite In₂O₃"], "method": "Every value is calculated by DFT, and not measured, in the plane-wave PAW program VASP 6.6.1. The cell has 160 sites, on a lattice from r²SCAN in our DFT code, with one mean-value k-point, a cutoff of 410 eV, a finer grid for the density than usual and the PAW files In_d, Mg_GW, O and Zn. The start is the lowest state of this charge in an earlier search of many sites, shapes and spins, in r²SCAN and HSE06. Its relaxation is in the meta-GGA r²SCAN, as a closed shell. That state's bonds, charges and core levels are used to choose at most three atoms, within 5.5 Å of the defect. On that structure, r²SCAN, the screened hybrid HSE06 and the GGA PBEsol give each one's binding energy as the difference of two total energies (ΔSCF), without and with a whole core hole. Its electron leaves the cell, the valence electrons relax, and the atoms and the other core electrons are held. The hole has no spin, and there is no spin–orbit coupling. Such an energy holds a constant of the PAW file, so only its shift is given, from a reference in the same supercell. Our own code aligns each cell with the perfect one by its far atoms' core levels, and takes out the potential of a charged defect's images, as Kumagai and Oba's point charges (Phys. Rev. B 89, 195205) in the crystal's calculated static permittivity. Bader charges are from critic2, with the smooth valence density summed in the whole density's basins, so they can differ from all-electron ones. The warm-ups start from neutral atoms' density, which in a charged cell draws a harmless warning from VASP's mixer (BRMIX).", "definitions": "A positive shift is to a higher binding energy. It's that between two peaks of one sample, with one Fermi level, in the limit of few defects. A defect that moves the Fermi level also moves all the peaks together, which isn't counted. A charged defect's own potential is counted, with no screening by free carriers or by a nearby defect of the other sign. The initial-state part is from the Kohn–Sham core level in the ground state, and the screening part is the rest, which is negative where the electrons screen the hole better than at the reference. The final state is the one that an SCF with a closed shell reached, and there are no satellites, widths or intensities. Few atoms lie beside a dilute defect, so a shift doesn't show that its peak could be seen. A small v is a vacancy.", "lab_check": "This method missed its lab check, whose mark was a mean miss of 25%. On 36 shifts of a host's atom with one or two known bonds changed, r²SCAN's mean miss was 0.63 eV, or 56% of the measured shifts' mean size (59% in HSE06 and 52% in PBEsol). Of the 34 that were measured at 0.3 eV or more, it gave 33 the right sign and 1 almost no shift, but it gave the smaller shift of Si–H in silicon the wrong sign. All are lines of O, C, Si, Ge or As, so no metal's line was checked, and none was measured at a lone defect in a bulk crystal. They are of the same bond at a surface, at an interface or in a film, where its strain, screening and charge differ. Our shift was too large in 13 of the 14 where our defect was charged (mostly O–H), and too small in 15 of the 22 where it was neutral. On 6 shifts between two forms of a guest, mostly in heavily doped or implanted samples, r²SCAN's mean miss was 2.55 eV (89%), with every sign right. Most of that miss is from two shifts in SiO₂ between forms of opposite charge, which it made about 2.5 times too large.", "known_error": "In our tests in r²SCAN, a cell about twice as large moved 35 shifts at 16 charged defects by a mean 0.02 eV (1.5% of their mean size) and at most 0.08, and 12 shifts at 6 neutral ones by a mean 0.04 eV (6%) and at most 0.15, at a deep defect in silicon. A cutoff of 600 eV with harder PAW files for the light elements moved 20 shifts by a mean 0.01 eV (0.7%). Like atoms' core levels in the perfect cells differ by up to 0.04 eV, and mostly by under 0.01, so a shift of under 0.1 eV means little. Searching 61 defects again, with three times the random moves, found a lower state at 7 of their 183 stable charges (4%).", "notes": ["In our test on one pair of gas molecules, the frozen core of this PAW file for Mg made the Mg 2p shift 13% larger than all-electron ΔSCF's in PySCF."], "lines": [{"line": "Zn 2p", "atom": "Zn1", "which": "the defect's own Zn", "neighbours_in_r²SCAN": "5 O at 1.99 to 2.20 Å", "Bader_charge_in_r²SCAN_e": 1.33, "against": "the line of Zn_In(-1) in the same crystal", "shift_eV": {"r²SCAN": 0.4, "HSE06": 0.42, "PBEsol": 0.42}, "agreement_between_methods": "The three methods agree on the sign. They span 0.02 eV, or 5% of their mean size.", "parts_in_r²SCAN_eV": {"initial_state": 0.53, "screening": -0.13}, "alignment_and_images_included_in_r²SCAN_eV": 0.18, "reference_sites_in_r²SCAN": [{"neighbours": "6 O at 2.16 to 2.17 Å", "Bader_charge_e": 1.36}]}, {"line": "Mg 2p", "atom": "Mg2", "which": "the defect's own Mg", "neighbours_in_r²SCAN": "6 O at 2.04 to 2.12 Å", "Bader_charge_in_r²SCAN_e": 1.69, "against": "the line of Mg_In(-1) in the same crystal", "shift_eV": {"r²SCAN": 0.38, "HSE06": 0.4, "PBEsol": 0.34}, "agreement_between_methods": "The three methods agree on the sign. They span 0.06 eV, or 16% of their mean size.", "parts_in_r²SCAN_eV": {"initial_state": 0.38, "screening": 0.0}, "alignment_and_images_included_in_r²SCAN_eV": 0.17, "reference_sites_in_r²SCAN": [{"neighbours": "6 O at 2.15 Å", "Bader_charge_e": 1.7}]}, {"line": "O 1s", "atom": "O5", "which": "the O whose bonds the defect changes most, or one of several such, which is on or near a site of its own, 2.1 Å from the nearest part of the defect", "neighbours_in_r²SCAN": "1 O at 1.52 Å, 1 Mg at 2.05 Å and 2 In at 2.37 to 2.39 Å", "Bader_charge_in_r²SCAN_e": -0.76, "against": "the line of O in the perfect crystal", "note": "With the hole the lowest empty level lies only 0.04 eV in r²SCAN and 0.03 eV in PBEsol above the highest filled one, at this k-point. So some charge may have fallen towards that hole, or another final state may lie close by, and this shift is less sure.", "shift_eV": {"r²SCAN": 2.08, "HSE06": 2.21, "PBEsol": 1.91}, "agreement_between_methods": "The three methods agree on the sign. They span 0.30 eV, or 15% of their mean size.", "parts_in_r²SCAN_eV": {"initial_state": 1.83, "screening": 0.25}, "alignment_and_images_included_in_r²SCAN_eV": -0.2, "reference_sites_in_r²SCAN": [{"neighbours": "4 In at 2.13 to 2.23 Å", "Bader_charge_e": -1.29}]}], "structure_in_r²SCAN": {"shape": "One Zn lies on a 6-fold site of In, with 5 O at 1.99 to 2.20 Å. One Mg lies on a 6-fold site of In, with 6 O at 2.04 to 2.12 Å. Those two atoms are 3.44 Å apart. Of the host's other atoms, these have drawn together: O–O from 2.96 to 1.52 Å. Of the host's other atoms, these have drawn apart: In–O from 2.23 to 3.00 Å. The site of In that holds Zn is of kind 2 of 2, which has 6 O at 2.13 to 2.23 Å in the perfect crystal. The site of In that holds Mg is of kind 2 of 2, which has 6 O at 2.13 to 2.23 Å in the perfect crystal.", "largest_force_eV_per_Å": 0.03, "triplet_above_the_closed_shell_at_this_structure_and_k_point_eV": 2.16, "nearest_and_most_shifted_atoms": {"columns": "atom, x, y and z (Å from the defect's middle), Bader charge (e), and initial-state shift (eV; In 3d, Mg 2p, O 1s and Zn 2p) from its own site in the perfect crystal, or for one of the defect's own atoms from its reference", "rows": ["Zn1 -1.128 -1.283 -0.215 +1.33 +0.53", "Mg2 1.128 1.283 0.215 +1.69 +0.38", "O3 -2.597 -2.195 0.776 -1.29 -0.29", "O4 -0.279 0.092 1.092 -1.35 -0.60", "O5 0.674 0.784 -1.723 -0.76 +1.83", "O6 -2.398 -0.237 -1.455 -1.27 -0.01", "O7 2.555 2.509 1.117 -1.34 -0.12", "O8 2.488 -0.233 0.778 -1.34 -0.50", "O9 1.698 1.907 -1.733 -0.78 +1.91", "O10 -0.166 2.873 0.775 -1.34 -0.46", "O11 -0.267 -2.423 -1.864 -1.27 -0.12", "O12 0.169 -2.675 0.881 -1.28 -0.43", "In13 1.124 -1.211 2.144 +1.93 -0.24", "In14 -1.353 1.614 2.146 +1.92 -0.15", "In15 -1.381 -3.407 2.183 +1.94 -0.22", "In16 3.665 0.974 2.169 +1.93 -0.08", "O17 4.731 2.839 -1.484 -1.28 +0.39", "O18 2.566 5.046 -1.892 -1.28 +0.33"]}, "references": {"Mg_In(-1)": "One Mg lies on a 6-fold site of In, with 6 O at 2.15 Å. The site of In that holds Mg is of kind 1 of 2, which has 6 O at 2.18 Å in the perfect crystal.", "Zn_In(-1)": "One Zn lies on a 6-fold site of In, with 6 O at 2.16 to 2.17 Å. The site of In that holds Zn is of kind 1 of 2, which has 6 O at 2.18 Å in the perfect crystal."}, "primitive_cell_Å": ["5.0785 5.0785 5.0785", "5.0785 -5.0785 -5.0785", "-5.0785 5.0785 -5.0785"], "supercell_matrix": [[-1, 1, 0], [-1, -1, -2], [-1, -2, -1]], "nearest_image_Å": 14.4}, "run_times": ["r²SCAN relaxation in VASP, with core levels and a triplet's single point, 3 runs (160 atoms): 1,009 to 2,456 s each on 16 vCPUs (AMD EPYC, Intel Xeon).", "r²SCAN relaxation of the perfect cell in VASP, with core levels (160 atoms): 517 s on 16 vCPUs (AMD EPYC).", "r²SCAN single point in VASP, and its Bader charges in critic2, 4 runs (160 atoms): 517 to 1,088 s each on 16 vCPUs (AMD EPYC, Intel Xeon).", "r²SCAN single points without a core hole and with each, in VASP, from a semilocal warm-up, 4 runs (160 atoms): 839 to 2,976 s each on 16 vCPUs (Intel Xeon).", "HSE06 single point without a core hole, in VASP, from a semilocal warm-up, 4 runs (160 atoms): 1,789 to 2,787 s each on 16 vCPUs (AMD EPYC, Intel Xeon).", "HSE06 single point with a core hole, in VASP, from a semilocal warm-up, 6 runs (160 atoms): 1,771 to 3,583 s each on 16 vCPUs (AMD EPYC, Intel Xeon).", "PBEsol single points without a core hole and with each, in VASP, from a semilocal warm-up, 4 runs (160 atoms): 456 to 1,793 s each on 16 vCPUs (AMD EPYC).", "PBEsol single point without a core hole, in VASP, from a semilocal warm-up (160 atoms): 293 s on 16 vCPUs (Intel Xeon)."]}